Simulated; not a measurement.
{"material": "MgAl₂Se₄ on HfNI", "family": "stacked monolayers of unlike semiconductors", "design": {"first": "HfNI", "second": "MgAl2Se4"}, "what": "The band offsets of one monolayer on another. The barrier for an electron is the second sheet's conduction edge less the first's, and for a hole the first's valence edge less the second's. Where a sheet's two faces are of different elements, the one named last faces the other sheet. A polar sheet's free structure may be given either way up. No sheet's stability was tested. Structures are Cartesian, in Å.", "method": "Each free sheet is relaxed in r²SCAN+rVV10 within its structure type, after a rough relaxation in PBEsol. Its band edges against the vacuum are HSE06's, with r²SCAN's shift by spin–orbit coupling. A slightly strained common cell, relaxed in r²SCAN+rVV10, adds the dipole that joining makes. It stands for a twisted or incommensurate stack, on which the spacing and binding depend. The sheets' mixing of states and screening of each other are left out, as are excitons, and an alloy is one ordered cell. All is in VASP, without spin polarisation.", "check_against_measurements": {"summary": "No barrier for electrons was scored against a measurement in this family. Five between dichalcogenides of Mo, W or Pt were missed by 0.07 eV on average (Baranowski 2017, Li 2021, Catanzaro 2023, Zhao 2024, Zhang 2025). The one that was found for another sheet, from MoS₂ into BN, is converted from two measurements for holes that disagree (Xing 2020, Huberich 2026), and the calculation is 1.3 eV under their mean. The barrier for holes failed its check, mostly through doubtful measurements that it missed by up to 2.8 eV, as from WSe₂ into SnS₂ (Zribi 2019). It was 0.4 to 0.5 eV too small into BN from three dichalcogenides (Ulstrup 2019, Sushko 2020, Magorrian 2022), and 0.4 too large from MoSe₂ into PbI₂ (Xiao 2020). From WS₂ into GaS it is 0.97 eV, against 0.58 for stoichiometric GaS and 0.92 for a sulphur-poor film (Lu 2021). The least change below is a guess from those misses. No binding energy was checked.", "properties": {"barrier for electrons": {"bar": "unchecked", "least_change_taken_as_resolved": "0.6 eV"}}, "failed": {"barrier for holes": "an error in a change of 1.12 eV, against a bar of 0.35 and 1.07 for predicting no change, mostly through three doubtful measurements among nine"}}, "caution": "Some of these results are doubtful; see the notes after them.", "first": {"name": "HfNI", "formula": "HfNI", "structure_type": "like β-ZrNCl", "edges_against_the_facing_vacuum_eV": {"r2SCAN": {"valence": -5.295, "conduction": -4.023}, "HSE06": {"valence": -5.589, "conduction": -3.805}, "HSE06_with_spin_orbit_shift": {"valence": -5.179, "conduction": -3.813}}, "edges_in_this_cell's_zone": ["Γ", "K"], "gap_eV": 1.367, "least_direct_gap_eV": 2.448, "vacuum_rise_from_far_to_facing_side_eV": 0.0, "before_relaxing": {"symbols": ["I", "Hf", "N", "N", "Hf", "I"], "cell": [[3.62, 0.0, 0.0], [-1.81, 3.135012, 0.0], [0.0, 0.0, 21.151908]], "positions": [[1.81, 1.045004, 7.0], [0.0, 0.0, 9.275954], [-0.0, 2.090008, 9.725954], [0.0, 0.0, 11.425954], [-0.0, 2.090008, 11.875954], [1.81, 1.045004, 14.151908]]}, "relaxed": {"symbols": ["I", "Hf", "N", "N", "Hf", "I"], "cell": [[3.686929, 0.0, 0.0], [-1.843465, 3.192975, 0.0], [0.0, 0.0, 20.91939]], "positions": [[1.843465, 1.064325, 7.0], [0.0, -0.0, 9.194117], [0.0, 2.12865, 9.592948], [0.0, -0.0, 11.326442], [0.0, 2.12865, 11.725273], [1.843465, 1.064325, 13.91939]]}}, "second": {"name": "MgAl2Se4", "formula": "MgAl2Se4", "structure_type": "octahedra between two planes of tetrahedra", "edges_against_the_facing_vacuum_eV": {"r2SCAN": {"valence": -5.153, "conduction": -3.225}, "HSE06": {"valence": -5.462, "conduction": -3.23}, "HSE06_with_spin_orbit_shift": {"valence": -5.329, "conduction": -3.228}}, "edges_in_this_cell's_zone": ["Γ", "Γ"], "gap_eV": 2.101, "least_direct_gap_eV": 2.101, "vacuum_rise_from_far_to_facing_side_eV": 0.0, "before_relaxing": {"symbols": ["Mg", "Se", "Se", "Al", "Al", "Se", "Se"], "cell": [[3.92225, 0.0, 0.0], [-1.961125, 3.396768, 0.0], [0.0, 0.0, 23.64387]], "positions": [[0.0, 0.0, 11.821935], [1.961125, 1.132256, 13.259772], [-0.0, 2.264512, 10.384098], [1.961125, 1.132256, 15.570261], [-0.0, 2.264512, 8.073609], [0.0, 0.0, 16.64387], [0.0, 0.0, 7.0]]}, "relaxed": {"symbols": ["Mg", "Se", "Se", "Al", "Al", "Se", "Se"], "cell": [[3.870182, 0.0, 0.0], [-1.935091, 3.351676, 0.0], [0.0, 0.0, 23.573022]], "positions": [[0.0, 0.0, 11.786511], [1.935091, 1.117225, 13.23052], [0.0, 2.234451, 10.342501], [1.935091, 1.117225, 15.516418], [0.0, 2.234451, 8.056604], [0.0, 0.0, 16.573022], [0.0, 0.0, 7.0]]}}, "alignment": "type I, with both carriers lowest in HfNI", "barriers_from_first_into_second_eV": {"electron": 0.58, "hole": 0.154}, "stack": {"principal_strains": [[0.0252, 0.0252], [-0.0234, -0.0234]], "spacing_A": 3.716, "rigid_binding_meV_per_A2": 13.29, "rise_of_second_sheet_by_the_dipole_eV": -0.005, "before_relaxing": {"symbols": ["I", "Hf", "N", "N", "Hf", "I", "I", "Hf", "N", "N", "Hf", "I", "I", "Hf", "N", "N", "Hf", "I", "I", "Hf", "N", "N", "Hf", "I", "I", "Hf", "N", "N", "Hf", "I", "I", "Hf", "N", "N", "Hf", "I", "I", "Hf", "N", "N", "Hf", "I", "Mg", "Se", "Se", "Al", "Al", "Se", "Se", "Mg", "Se", "Se", "Al", "Al", "Se", "Se", "Mg", "Se", "Se", "Al", "Al", "Se", "Se", "Mg", "Se", "Se", "Al", "Al", "Se", "Se", "Mg", "Se", "Se", "Al", "Al", "Se", "Se", "Mg", "Se", "Se", "Al", "Al", "Se", "Se", "Mg", "Se", "Se", "Al", "Al", "Se", "Se"], "cell": [[10.000058, 0.0, 0.0], [5.000028, 8.660304, 0.0], [0.0, 0.0, 33.966412]], "positions": [[7.857187, 5.36114, 7.0], [8.571477, 7.423117, 9.194117], [10.000057, 5.773536, 9.592948], [8.571477, 7.423117, 11.326442], [10.000057, 5.773536, 11.725273], [7.857187, 5.36114, 13.91939], [11.428637, 4.123954, 7.0], [12.142927, 6.185931, 9.194117], [3.571448, 4.536349, 9.592948], [12.142927, 6.185931, 11.326442], [3.571448, 4.536349, 11.725273], [11.428637, 4.123954, 13.91939], [5.000028, 2.886767, 7.0], [5.714318, 4.948745, 9.194117], [7.142898, 3.299163, 9.592948], [5.714318, 4.948745, 11.326442], [7.142898, 3.299163, 11.725273], [5.000028, 2.886767, 13.91939], [8.571478, 1.649581, 7.0], [9.285768, 3.711559, 9.194117], [10.714347, 2.061977, 9.592948], [9.285768, 3.711559, 11.326442], [10.714347, 2.061977, 11.725273], [8.571478, 1.649581, 13.91939], [2.142869, 0.412395, 7.0], [2.857159, 2.474372, 9.194117], [4.285739, 0.824791, 9.592948], [2.857159, 2.474372, 11.326442], [4.285739, 0.824791, 11.725273], [2.142869, 0.412395, 13.91939], [10.714346, 7.835512, 7.0], [6.428609, 1.237186, 9.194117], [12.857216, 8.247908, 9.592948], [6.428609, 1.237186, 11.326442], [12.857216, 8.247908, 11.725273], [10.714346, 7.835512, 13.91939], [4.285738, 6.598326, 7.0], [0.0, 0.0, 9.194117], [6.428608, 7.010722, 9.592948], [0.0, 0.0, 11.326442], [6.428608, 7.010722, 11.725273], [4.285738, 6.598326, 13.91939], [11.738637, 7.593117, 22.179901], [9.595767, 8.005513, 20.735892], [10.310057, 5.943536, 23.623911], [9.595767, 8.005513, 18.449994], [10.310057, 5.943536, 25.909808], [11.738637, 7.593117, 17.39339], [11.738637, 7.593117, 26.966412], [11.024347, 3.881559, 22.179901], [8.881478, 4.293954, 20.735892], [9.595768, 2.231977, 23.623911], [8.881478, 4.293954, 18.449994], [9.595768, 2.231977, 25.909808], [11.024347, 3.881559, 17.39339], [11.024347, 3.881559, 26.966412], [8.167188, 6.355931, 22.179901], [6.024318, 6.768327, 20.735892], [6.738608, 4.706349, 23.623911], [6.024318, 6.768327, 18.449994], [6.738608, 4.706349, 25.909808], [8.167188, 6.355931, 17.39339], [8.167188, 6.355931, 26.966412], [7.452898, 2.644372, 22.179901], [5.310029, 3.056768, 20.735892], [6.024318, 0.994791, 23.623911], [5.310029, 3.056768, 18.449994], [6.024318, 0.994791, 25.909808], [7.452898, 2.644372, 17.39339], [7.452898, 2.644372, 26.966412], [4.595739, 5.118745, 22.179901], [12.452927, 5.531141, 20.735892], [3.167159, 3.469163, 23.623911], [12.452927, 5.531141, 18.449994], [3.167159, 3.469163, 25.909808], [4.595739, 5.118745, 17.39339], [4.595739, 5.118745, 26.966412], [3.881449, 1.407186, 22.179901], [1.73858, 1.819582, 20.735892], [7.452897, 8.417908, 23.623911], [1.73858, 1.819582, 18.449994], [7.452897, 8.417908, 25.909808], [3.881449, 1.407186, 17.39339], [3.881449, 1.407186, 26.966412], [0.31, 0.17, 22.179901], [8.167189, 0.582396, 20.735892], [13.881506, 7.180722, 23.623911], [8.167189, 0.582396, 18.449994], [13.881506, 7.180722, 25.909808], [0.31, 0.17, 17.39339], [0.31, 0.17, 26.966412]]}, "relaxed": {"symbols": ["I", "Hf", "N", "N", "Hf", "I", "I", "Hf", "N", "N", "Hf", "I", "I", "Hf", "N", "N", "Hf", "I", "I", "Hf", "N", "N", "Hf", "I", "I", "Hf", "N", "N", "Hf", "I", "I", "Hf", "N", "N", "Hf", "I", "I", "Hf", "N", "N", "Hf", "I", "Mg", "Se", "Se", "Al", "Al", "Se", "Se", "Mg", "Se", "Se", "Al", "Al", "Se", "Se", "Mg", "Se", "Se", "Al", "Al", "Se", "Se", "Mg", "Se", "Se", "Al", "Al", "Se", "Se", "Mg", "Se", "Se", "Al", "Al", "Se", "Se", "Mg", "Se", "Se", "Al", "Al", "Se", "Se", "Mg", "Se", "Se", "Al", "Al", "Se", "Se"], "cell": [[10.000058, 0.0, 0.0], [5.000028, 8.660304, 0.0], [0.0, 0.0, 34.176935]], "positions": [[7.857273, 5.361409, 7.000271], [8.571145, 7.423664, 9.164189], [10.000366, 5.773411, 9.543583], [8.568536, 7.422281, 11.259958], [9.999634, 5.773625, 11.637883], [7.854391, 5.349926, 13.799022], [11.428563, 4.1238, 7.0], [12.143695, 6.186515, 9.163857], [3.569957, 4.535475, 9.544757], [12.144434, 6.189709, 11.258944], [3.57203, 4.537203, 11.640388], [11.435362, 4.128394, 13.783957], [5.000002, 2.886532, 7.000458], [5.71429, 4.948575, 9.1647], [7.141884, 3.300529, 9.54535], [5.711419, 4.949499, 11.261096], [7.142912, 3.298791, 11.642062], [5.002317, 2.888633, 13.814955], [8.571309, 1.649946, 7.00045], [9.285149, 3.71095, 9.164172], [10.715089, 2.062247, 9.544385], [9.285251, 3.709326, 11.259412], [10.715208, 2.060973, 11.639603], [8.576622, 1.646638, 13.809775], [2.143048, 0.412428, 7.000493], [2.857991, 2.473937, 9.164704], [4.287371, 0.823454, 9.54538], [2.859954, 2.471073, 11.260753], [4.285241, 0.824451, 11.642319], [2.145828, 0.410892, 13.814022], [10.71477, 7.835479, 7.000264], [6.428564, 1.237443, 9.165404], [12.858131, 8.249389, 9.544597], [6.429693, 1.238713, 11.262231], [12.857963, 8.248645, 11.640634], [10.703961, 7.83773, 13.799241], [4.285792, 6.598005, 7.000391], [0.000289, 2.8e-05, 9.163565], [6.428157, 7.010285, 9.544484], [0.002003, -6.1e-05, 11.259463], [6.427842, 7.010747, 11.640266], [4.282502, 6.605367, 13.810601], [11.730909, 7.593034, 22.345706], [9.59455, 8.008772, 20.888001], [10.309949, 5.938948, 23.807088], [9.597433, 8.008254, 18.614108], [10.311669, 5.943295, 26.082275], [11.745149, 7.59216, 17.525936], [11.739108, 7.593473, 27.176872], [11.026343, 3.871083, 22.345332], [8.880057, 4.292334, 20.891958], [9.596597, 2.231018, 23.808774], [8.875379, 4.294771, 18.617448], [9.595138, 2.231894, 26.083891], [11.019577, 3.879686, 17.539532], [11.024709, 3.881757, 27.175625], [8.171656, 6.358158, 22.346434], [6.026065, 6.7729, 20.883211], [6.740979, 4.708753, 23.808524], [6.021644, 6.769844, 18.607282], [6.737822, 4.706132, 26.083845], [8.170502, 6.361867, 17.524934], [8.167843, 6.354997, 27.175573], [7.452044, 2.644974, 22.356503], [5.310874, 3.057858, 20.889921], [6.022886, 0.99479, 23.809387], [5.309937, 3.055363, 18.615206], [6.02389, 0.994228, 26.084941], [7.448861, 2.648288, 17.516268], [7.452631, 2.64457, 27.176157], [4.608988, 5.125021, 22.347501], [12.456165, 5.529662, 20.891185], [3.171039, 3.472987, 23.806048], [12.457149, 5.530877, 18.616918], [3.166788, 3.46874, 26.081455], [4.596995, 5.113113, 17.515711], [4.595236, 5.118327, 27.17662], [3.880231, 1.411763, 22.348032], [1.738231, 1.813245, 20.887672], [7.449872, 8.418856, 23.8057], [1.739832, 1.813471, 18.613023], [7.453815, 8.417258, 26.080972], [3.882676, 1.405968, 17.514463], [3.88095, 1.406495, 27.176031], [0.29599, 0.16599, 22.350765], [8.163338, 0.583882, 20.888174], [13.876388, 7.179326, 23.808618], [8.169341, 0.585779, 18.612759], [13.882671, 7.181577, 26.084369], [0.306925, 0.17101, 17.510159], [0.310928, 0.170441, 27.176935]]}}, "notes_on_the_results": {"warnings": ["One barrier is too near zero for this method to settle the type of alignment."]}, "run_times": ["r²SCAN+rVV10 relaxation of a free sheet in VASP, on 9×9 k-points (6 atoms): 476 s on 16 vCPUs (Intel Xeon).", "r²SCAN and HSE06 bands of a free sheet in VASP, on 12×12 k-points, 2 runs (6 to 7 atoms): 394 to 1,284 s each on 16 vCPUs (AMD EPYC).", "r²SCAN bands of a free sheet with spin–orbit coupling in VASP, on 24×24 k-points, 2 runs (6 to 7 atoms): 183 to 400 s each on 16 vCPUs (AMD EPYC).", "r²SCAN+rVV10 relaxation of a free sheet in VASP, on 8×8 k-points (7 atoms): 272 s on 16 vCPUs (AMD EPYC).", "r²SCAN+rVV10 search for the stack's spacing in VASP, on 2×2 k-points (91 atoms): 1,517 s on 60 vCPUs (AMD EPYC).", "r²SCAN+rVV10 relaxation of the stack in VASP, on 2×2 k-points (91 atoms): 2,279 s on 60 vCPUs (AMD EPYC).", "r²SCAN+rVV10 energy and dipole of the stack in VASP, on 2×2 k-points (91 atoms): 895 s on 60 vCPUs (AMD EPYC).", "r²SCAN+rVV10 energy and dipole of the stack's lower sheet in VASP, on 2×2 k-points (42 atoms): 334 s on 60 vCPUs (Intel Xeon).", "r²SCAN+rVV10 energy and dipole of the stack's upper sheet in VASP, on 2×2 k-points (49 atoms): 264 s on 60 vCPUs (Intel Xeon)."]}